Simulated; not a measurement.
{"formula": "PrCo2Ga", "space_group": "P2/m", "property": "magnetic ground state among collinear orders", "method": {"name": "r²SCAN", "program": "our DFT code", "known_error": "On metals of V to Ni other than oxides and halides in our tests, it told rightly whether a magnet has a net moment or is an antiferromagnet in 82 of 96, made strong magnets' net moments 14% too large on average, and gave moments to 13 of 22 that have no magnetic order. Its competing phases and elements may have used one too. Put on one zero, their energies agreed within 0.13 meV per atom in nine of ten, but about one magnetic run in fifty ended in another state."}, "notes": ["The moments are spins alone, and a site's is that within a sphere whose radius is about 0.4 of its atom's shortest bond.", "A label such as Co2 counts that element's sites, in the structure's order.", "The polarisation is averaged over about 0.1 eV.", "Moments that are too large can reverse the polarisation's sign, as they do in iron.", "Pr is calculated as trivalent, with its 4f electrons held in the core, so their moment and levels are left out. Its PAW file is pslibrary's, regenerated with an added f projector that was set by agreement with VASP.", "r²SCAN puts the magnetic metals Cr, Fe and Co too low in energy beside many of their compounds, so one that has been made can seem unstable, most of all where that element is among its competing phases.", "In our tests r²SCAN made most magnetic metals' net moments too large, a few by over half. A weak moment can be several times too large, and even a large one may not be real."], "caution": "Some of these results are doubtful; see the notes after them.", "values": {"magnetic_order_without_4f_moments": "ferrimagnetic", "kind_of_order_is_decided_in_this_method": true, "net_moment_without_4f_moments_μB_per_formula_unit": 0.97, "magnetisation_without_4f_moments_T": 0.16, "site_moments_without_4f_moments_μB": {"Pr": -0.13, "Co2": 1.36, "Co1": -1.53, "Co3": 1.51}, "spin_polarisation_at_fermi_level_percent_without_4f_moments": 1, "list_of_orders": [{"order": "spins opposed in none of the Co–Co pairs at 2.64 Å, all at 2.77 Å, none at 3.58 Å and none at 3.72 Å", "energy_meV_per_magnetic_atom": -4.7}, {"order": "parallel spins", "energy_meV_per_magnetic_atom": 0}, {"order": "spins opposed in none of the Co–Co pairs at 2.64 Å, all at 2.77 Å, all at 3.58 Å and none at 3.72 Å", "energy_meV_per_magnetic_atom": 1.2}, {"order": "spins opposed in none of the Co–Co pairs at 2.64 Å, half at 2.77 Å, half at 3.58 Å and none at 3.72 Å", "energy_meV_per_magnetic_atom": 5.8}, {"order": "the ground state's order (spins opposed in all of the Co–Co pairs at 2.64 Å, half at 2.77 Å, none at 3.58 Å and none at 3.72 Å)", "energy_meV_per_magnetic_atom": 7.3}]}, "structure": {"cell": {"a": 5.472, "b": 3.69, "c": 7.045, "beta": 91.47}, "sites": [["Pr", "2m", 0.2449, 0, 0.6758], ["Co", "1b", 0, 0.5, 0], ["Co", "1e", 0.5, 0.5, 0], ["Co", "2n", 0.3123, 0.5, 0.3401], ["Ga", "2m", 0.2533, 0, 0.1225]], "relaxed_in": "r²SCAN", "starting_structure": "a calculated one from the Materials Project"}, "ground_state": {"method": "r²SCAN", "program": "our DFT code", "energy_above_hull_meV_per_atom": 236}, "notes_on_the_results": {"notes": ["By their coarse meshes of k-points, the list's energies can be several meV off.", "The crystal's relaxation began in space group Pmma with 8 atoms in the primitive cell, and didn't keep that symmetry.", "Spins are parallel out to 2.63 Å, and opposed in all of the Co1–Co2 pairs at 2.74 Å and in all of the Co1–Co3 pairs at 2.91 Å.", "This is the lowest state found from 16 collinear starts. The list's distances and energies, per Co, are from rougher runs with fewer k-points, on the structure to which parallel spins first relaxed. With the two compared states relaxed and with the full k-points, this state lies 24 meV per Co below parallel spins. The order that is lowest in the list was relaxed too, and ended clearly higher. The list leaves out further states, from +7.0 up.", "This order ends lower than in the list, after a relaxation that strains the crystal by up to 3.8% and shifts atoms by up to 0.33 Å.", "Parallel spins gain 9.0 meV per Co by a distortion that changes the crystal's symmetry, to which an opposed order led, and the comparison allows for that."]}}